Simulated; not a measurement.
{"formula": "PtSb", "space_group": "P6_3/mmc", "property": "orbital make-up of the electronic states", "method": {"name": "r²SCAN, with Löwdin's projections of the states", "program": "our DFT code", "known_error": "In our tests on 61 crystals, our DFT code and VASP agreed within 0.05 eV on a centre and 1 point on a share nine times in ten, but another choice of orbitals often changes a share by 10 to 60% of itself, and typically moves a centre by 0.1 eV, or by 0.3 for an early metal's d and 0.7 for a metal's p."}, "notes": ["Our DFT code projects the states on free atoms' orbitals, made orthogonal by Löwdin's method, and our own script averages over energy, so counts and shares are approximate.", "A shell's centre is the mean energy of the middle 80% of its filled states, over all its element's atoms, and its marks are the means around their 10% and 90% points. Its count includes its share of the bonds, so a formally empty shell has one too.", "Energies are from the Fermi level, and states are counted down to −12 eV, or −17 for Sb 5s and Sb 5p. A shell may have gaps between its marks, so its centre is a mean and needn't be a level. Weight in a distant band can pull a mark far out, and the centre too.", "Densities of states are of both spins, and are converged to about 5%, except beside narrow peaks and in dips. Those at the Fermi level are averaged over about 0.1 eV, so beside a steep edge they take in its tail.", "The rest of the states lies in shells that aren't named, such as most elements' outer s, or in no orbital, as between the atoms. Most metals' empty p shells aren't projected on, so their neighbours' counts and shares take in part of that weight.", "These states are calculated without spin–orbit coupling, which would split Pt 5d and Sb 5p."], "structure": {"cell": {"a": 4.179, "c": 5.528}, "sites": [["Pt", "2a", 0, 0, 0], ["Sb", "2c", "1/3", "2/3", 0.25]], "relaxed_in": "r²SCAN", "starting_structure": "a measured one from the Crystallography Open Database"}, "values": {"filled_shells": {"Pt 5d": {"electrons_per_atom": 9.0, "centre_eV": -3.96, "lower_mark_eV": -6.1, "upper_mark_eV": -1.9}, "Sb 5s": {"electrons_per_atom": 1.7, "centre_eV": -9.9, "lower_mark_eV": -11.8, "upper_mark_eV": -2.8}, "Sb 5p": {"electrons_per_atom": 3.2, "centre_eV": -4.32, "lower_mark_eV": -7.1, "upper_mark_eV": -0.9}}, "states_at_the_fermi_level_per_eV_per_atom": 0.45, "mean_states_per_eV_per_atom_in_ranges_from_the_fermi_level": {"−1.5 to 0 eV": 0.44, "−0.3 to 0 eV": 0.4, "0 to 0.3 eV": 0.48, "0 to 1.5 eV": 0.43}, "shares_at_the_fermi_level_percent": {"Sb 5p": 43, "Pt 5d": 40, "Sb 5s": 10, "the rest": 7}, "states_at_the_fermi_level_per_eV_per_atom_of_its_element": {"Pt 5d": 0.36, "Sb 5s": 0.091, "Sb 5p": 0.38}}, "ground_state": {"method": "r²SCAN", "program": "our DFT code", "energy_above_hull_meV_per_atom": 12, "magnetic_order": "none"}, "notes_on_the_results": {"notes": ["Within 1.5 eV of the Fermi level the density of states, per eV and atom and averaged over about 0.1 eV, is highest (0.54) at +0.40 eV. Within 1.5 eV of the Fermi level it is lowest (0.30) at +0.90 eV."]}, "run_times": {"this_property": ["Our DFT code, r²SCAN single point with density of states (4 atoms, 700 k-points, 3,888-point k-mesh for the density of states): 12 s on 4 vCPUs (AMD EPYC)."]}}